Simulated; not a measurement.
{"property": "energy of a planar fault", "host": "AlAs", "host_structure": "zinc-blende", "fault": "twin lamella three spacings thick on (1 1 1)", "series": ["The twin lamella three spacings thick on (1 1 1) in zinc-blende crystals", "Planar faults in zinc-blende AlAs"], "definition": "The energy is the excess over the perfect crystal, for each unit of the fault's area. The energy is the whole inclusion's, with both its faces.", "method": "r²SCAN, with plane waves and PAW, in a periodic cell of 36 atoms with no vacuum, and one fault in its 59 Å. The stacking defines the structure, so none was searched for. The atoms and the cell relaxed along the normal, keeping the threefold symmetry. The plane waves faded out smoothly about a cutoff of 390 eV, with Gaussian smearing of 0.01 eV, and energies are taken to zero width. It was relaxed on 7×7×1 k-points, and its energy is on 12×12×1. The DFT code's search for lower electronic states ran on each final structure, and included magnetic ones. HSE06, PBEsol and LDA repeated it as single points on r²SCAN's structures, at 300, 300 and 300 eV. The structures were scaled by 0.999 for PBEsol and 0.991 for LDA, which brings the pure host to that functional's own volume. HSE06 took the coarser mesh, and its energies add r²SCAN's change from that to the finer one. TASK gave band edges alone. There is no spin–orbit coupling, and no vibration or temperature. Neighbours are listed out to 3.00 Å, or to 1.22 times the nearest one's distance if that is more.", "known_errors": "Against measured intrinsic, I2 and single Shockley faults in 20 semiconductors, the median error was 10% (6 mJ/m²) in r²SCAN, 11% in HSE06, 18% in PBEsol and 29% in LDA. r²SCAN missed by a factor of 1.7 to 4.6 in ZnO, where it was low, and in GaN, InN, BeO, ZnS and ZnSe, where it was high. Other stackings' energies weren't checked. Cells half as long again moved 14 faults' energies by 1.2 mJ/m² (0.5%) on average, and at most by 9 (2.5%).", "fault_energy_mJ_per_m2": {"r2SCAN": 24.0, "HSE06": 20.6, "PBEsol": 14.4, "LDA": 15.3}, "agreement": "The methods agree on the sign. They span 9.6, or 52% of their mean size.", "band_edges": {"about": "These are one-electron levels of the repeated cell, with no exciton. Each shift is from the perfect crystal's edge, aligned by the atoms' potentials midway between faults, and a narrowing over the gap means that the bands overlap. r²SCAN looked for the edges at the crystal's valleys and along lines of the plane's zone, and the other functionals took its best k-points, which are in the cell's first two reciprocal vectors. A share is a level's within 7 Å of a fault's middle, where 28% of the atoms lie. A level that the fault binds weakly or repels depends on the faults' spacing, and on the field that their steps of potential leave between them. A shift away from the gap comes from the repetition, and a lone fault has none. Against 12 measured falls of an exciton's energy at stacking faults, HSE06's narrowing had a median error of 23% (0.03 eV). It was within 15% for six of seven faults in 4H-SiC and 78% too large for the (4,1) fault, and 31 to 52% too small in GaN, ZnO and GaAs. Other boundaries' levels weren't checked. Cells half as long again moved five narrowings by 0.02 eV (14%) on average, and more than doubled 3C-SiC's, which is polar.", "HSE06": {"perfect_gap_eV": 2.088, "narrowing_eV": -0.013, "last_filled_level": {"shift_eV": 0.02, "share_near_a_fault": 0.59, "k_in_the_plane": [0.0, 0.0]}, "first_empty_level": {"shift_eV": 0.032, "share_near_a_fault": 0.04, "k_in_the_plane": [0.5, 0.5]}}, "r2SCAN": {"perfect_gap_eV": 1.812, "narrowing_eV": -0.013, "last_filled_level": {"shift_eV": 0.018, "share_near_a_fault": 0.57, "k_in_the_plane": [0.0, 0.0]}, "first_empty_level": {"shift_eV": 0.031, "share_near_a_fault": 0.05, "k_in_the_plane": [0.5, 0.5]}}, "TASK": {"perfect_gap_eV": 2.463, "narrowing_eV": -0.016, "last_filled_level": {"shift_eV": 0.018, "share_near_a_fault": 0.52, "k_in_the_plane": [0.0, 0.0]}, "first_empty_level": {"shift_eV": 0.034, "share_near_a_fault": 0.03, "k_in_the_plane": [0.5, 0.5]}}, "agreement_on_the_narrowing": "The methods agree on the sign. They span 0.003, or 21% of their mean size."}, "rise_in_an_electron's_potential_energy_across_the_fault_towards_the_cation_face_eV": {"r2SCAN": 0.049, "HSE06": 0.052, "PBEsol": 0.048, "LDA": 0.045}, "at_the_fault_r2SCAN": {"energy_for_each_cell_of_the_plane_meV": 20.9, "area_of_that_cell_ang2": 13.96, "on_the_coarser_mesh_mJ_per_m2": 24.1, "expansion_along_the_normal_ang": 0.021, "before_relaxing_mJ_per_m2": 24.9, "layers_by_cubic_or_hexagonal_stacking": "ccccccchcchccccccc", "nearest_inequivalent_atoms": [{"element": "As", "height_ang": -3.69, "stacking": "hexagonal", "neighbours_ang": "3 Al at 2.459, 1 Al at 2.467", "bader_charge_e": -2.11}, {"element": "Al", "height_ang": -2.87, "stacking": "cubic", "neighbours_ang": "4 As at 2.459", "bader_charge_e": 2.11}, {"element": "As", "height_ang": -0.41, "stacking": "cubic", "neighbours_ang": "4 Al at 2.459", "bader_charge_e": -2.11}, {"element": "Al", "height_ang": 0.41, "stacking": "cubic", "neighbours_ang": "4 As at 2.459", "bader_charge_e": 2.11}, {"element": "As", "height_ang": 2.86, "stacking": "cubic", "neighbours_ang": "4 Al at 2.460", "bader_charge_e": -2.11}, {"element": "Al", "height_ang": 3.69, "stacking": "hexagonal", "neighbours_ang": "3 As at 2.461, 1 As at 2.467", "bader_charge_e": 2.11}]}, "perfect_crystal_r2SCAN": {"space_group": "F-43m (216)", "unstrained_cell_to_which_the_indices_refer": {"a_ang": 5.679, "b_ang": 5.679, "c_ang": 5.679, "alpha": 90.0, "beta": 90.0, "gamma": 90.0}, "bulk_modulus_at_fixed_shape_and_sites_GPa": 76, "unstrained_gap_eV": 1.81, "atoms": [{"element": "As", "neighbours_ang": "4 Al at 2.459", "bader_charge_e": -2.11}, {"element": "Al", "neighbours_ang": "4 As at 2.459", "bader_charge_e": 2.11}]}, "structure_r2SCAN": {"space_group": "P3m1 (156)", "cell_ang": [[4.016, 0.0, 0.0], [2.008, 3.478, 0.0], [0.0, 0.0, 59.038]], "atoms_ang": ["Al 0.000 0.000 -0.011", "As 0.000 0.000 2.448", "Al 4.016 2.318 3.267", "As 4.016 2.318 5.727", "Al 2.008 1.159 6.546", "As 2.008 1.159 9.005", "Al 0.000 0.000 9.824", "As 0.000 0.000 12.284", "Al 4.016 2.318 13.103", "As 4.016 2.318 15.562", "Al 2.008 1.159 16.382", "As 2.008 1.159 18.841", "Al 0.000 0.000 19.660", "As 0.000 0.000 22.119", "Al 4.016 2.318 22.944", "As 4.016 2.318 25.412", "Al 0.000 0.000 26.230", "As 0.000 0.000 28.689", "Al 2.008 1.159 29.507", "As 2.008 1.159 31.966", "Al 4.016 2.318 32.792", "As 4.016 2.318 35.259", "Al 2.008 1.159 36.077", "As 2.008 1.159 38.536", "Al 0.000 0.000 39.355", "As 0.000 0.000 41.814", "Al 4.016 2.318 42.633", "As 4.016 2.318 45.093", "Al 2.008 1.159 45.912", "As 2.008 1.159 48.371", "Al 0.000 0.000 49.190", "As 0.000 0.000 51.650", "Al 4.016 2.318 52.469", "As 4.016 2.318 54.928", "Al 2.008 1.159 55.748", "As 2.008 1.159 58.207"]}, "run_times": ["r²SCAN relaxation of the perfect crystal, in the DFT code (2 atoms): 7 s on 8 vCPUs (AMD EPYC).", "r²SCAN relaxation of a fault, with single points of it and of the perfect crystal, in the DFT code (36 atoms): 120 s on 16 vCPUs (AMD EPYC).", "HSE06 single points on r²SCAN's structures, in the DFT code (36 atoms): 789 s on 16 vCPUs (Intel Xeon Platinum 8488C).", "PBEsol search for the perfect crystal's volume, in the DFT code (2 atoms): 4 s on 8 vCPUs (AMD EPYC).", "PBEsol single points on r²SCAN's structures, in the DFT code (36 atoms): 51 s on 16 vCPUs (AMD EPYC 9755).", "LDA search for the perfect crystal's volume, in the DFT code (2 atoms): 10 s on 8 vCPUs (Intel Xeon).", "LDA single points on r²SCAN's structures, in the DFT code (36 atoms): 37 s on 16 vCPUs (Intel Xeon 6975P-C).", "TASK single points on r²SCAN's structures, in the DFT code (36 atoms): 161 s on 16 vCPUs (Intel Xeon 6975P-C)."]}